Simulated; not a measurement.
{"fragment": "IrF6", "formula": "IrF6", "covered_by": "F*, 10 in the cell, or 9.8 a nm²", "face": "IrAl(110)", "about": "Part of a network of reactions for the thermal atomic layer deposition of IrAl on itself. The slab was cut from the crystal at rev-vdW-DF2's lattice (a = 3.006 Å), and is 6.5 Å thick, with its lowest 50% of atoms held and Al and Ir outermost. In rev-vdW-DF2 it had the lowest surface energy, by only 1 to 3%, of 8 endings of 5 low-index faces that aren't polar, each in its smallest cell, at chemical potentials midway between those of the film's equilibria with its two neighbouring solids. In rev-vdW-DF2's tests of this slab with Cl, CO and an adatom, a finer k-mesh than the energies' moved an energy of adsorption by up to 0.04 eV (2.2%), a wider cell (where the site was the same) by 0.02 eV (1.0%), and more held layers by 0.08 eV (4.1%), where the percentages are of those energies' mean size.", "method": "Plane-wave PAW DFT in our DFT code. rev-vdW-DF2 made the structures and vibrations, from starts that learned potentials proposed, and r²SCAN+rVV10, optB88-vdW and RPBE are single points on those structures. optB88-vdW is close kin to rev-vdW-DF2, so their agreement shows little. RPBE has no dispersion, so it binds large fragments too weakly, to the slab and to each other. A star marks what is adsorbed. Energies are electronic, with no zero-point energy unless they say so. PET-MAD ran with D3 dispersion. The slab is Al32Ir32, with its lowest 32 atoms held, in a cell of 1.02 nm² by 25 Å, with a dipole correction. Its k-mesh is 2×2 shifted for structures and 3×3 for energies, which are extrapolated from a Gaussian smearing of 0.2 eV. Each energy had a search for lower electronic states. rev-vdW-DF2's also tested for a magnet, and the other methods have spin only where it found one. In a bond or a structure the slab's atoms are marked (s) and the layer's (l), and z is from the slab's highest atom under the layer alone. Atoms count as bonded within 1.22 times the sum of their covalent radii plus 0.1 Å, and hollows of different stacking aren't told apart. Wavenumbers are with the slab held still, so by the reduced mass the stretch of a bond to one of its atoms is too low, by up to about half where that atom is much the lighter. The layer is held still too, so the stretch of a heavy atom's bond to one of its light atoms can be several times too low. The layer's copies are spectators, and whatever the equation names is added to them. Every structure has that same count, which stay whole on the slab but are arranged anew, and its energy is taken against the layer alone, as its own search arranged it, which needn't be the lowest way. What is added can squeeze the spectators into the rest of a small cell, which can cost more than on a wide face at this coverage. Only a metal atom that is added, bare or in a complex, may bond to spectators, and not if one of its ligands is their like. Any other bond to one counts as another species, and so as another step. Whether such a layer would form, or last at a process's temperature, isn't tested here.", "the_layer_alone_in_rev-vdW-DF2": {"copies_by_their_bonds": {"F to 1 Al": 4, "F to 2 Al and 1 Ir": 2, "F to 1 Al and 1 Ir": 2, "F to 2 Al": 2}, "it_rebuilds_the_face": "It moves atoms of the slab by up to about 1.5 Å."}, "known_errors": ["Against 9 binding energies of H, O and small molecules on Ru, Rh and Ir, derived from measurements, the mean absolute error was 0.33 eV (29% of the mean size) in rev-vdW-DF2, 0.49 (43%) in r²SCAN+rVV10, 0.33 (29%) in optB88-vdW and 0.29 (25%) in RPBE. In rev-vdW-DF2, all of them were too strong. RPBE's error is mostly that of NH₃ and two alkanes, which it binds too weakly or not at all. In rev-vdW-DF2, 7 differences between them of over 0.2 eV (0.61 on average) were 25% off, and 100% had the right sign. So rev-vdW-DF2 missed our pass mark (0.2 eV and 25%, with differences under 50% off and 85% right in sign). Trends between faces are barely tested. No measured case had a halogen, a precursor or a large ligand, or was on Mo or a compound.", "In all 26 whole reactions that were checked against tabulated enthalpies (of metal halides, carbonyls and RuO₄), all four methods put the way from the gaseous precursor to the film too far uphill, by a mean 1.6 to 1.9 eV a molecule (47% to 57% of the mean size). Their spread doesn't show this error, and how it's shared among the steps is unknown.", "That check is of clean faces. Among spectators only two values were checked, water's binding among O on Ru and CO's barrier to burning among O on Rh (with 0.44 of a layer, against the measured 0.5), and the mean absolute error was 0.18 eV (20% of the mean size) in rev-vdW-DF2, 0.33 (37%) in r²SCAN+rVV10, 0.18 (21%) in optB88-vdW and 0.27 (30%) in RPBE. These are too few for a pass.", "A lower arrangement may exist. A fragment that is no step's reactant has seldom had such a start.", "Of 161 random states and tops on covered faces, a search twice as long from another seed found one lower by over 0.1 eV for 29 (18%), by 1.12 eV at most, and only a higher one for 25. It found one for 1 of the 2 that had none.", "In 14 random cases with no spin in the narrower cells, VASP's r²SCAN+rVV10 gave the saddles' heights over their two ends within 0.008 eV of this program's on average (1.0% of their mean size), and 0.04 eV at worst."], "search": "The learned potential PET-MAD relaxed 112 starts, and then 96 changes to the lowest. The starts brought the free molecule down onto the layer or into a hole in it, or took its poses from the clean face, so a lower form may lie behind a barrier. Some were set aside, as one of the slab's atoms left its site (23 starts); it broke up (12 starts). Another learned potential relaxed the lowest again. DFT relaxed 5 of the proposed structures.", "reaction": "IrF6(g) → IrF6*", "its_energy_eV": {"covered": {"rev-vdW-DF2": -4.72, "r²SCAN+rVV10": -5.48, "optB88-vdW": -5.4, "RPBE": -2.99, "range": "2.49 eV, 54% of their mean size (0.76 eV without RPBE)", "signs": "agree"}}, "entrance": "PET-MAD pressed the molecule through the layer onto the slab and lifted it off in several ways, and DFT relaxed only the highest point of the lowest one or two, with the height of its centre held and springs that keep its bonds from stretching far, which can raise it. A point whose layer then moved by over 0.8 Å is passed over, so the easiest way in may be lower. It lay 1.8 Å from the slab, and at -0.75 eV against the free molecule in rev-vdW-DF2. So no clear barrier over the gas was seen, but the potential may hide one further in. In rev-vdW-DF2 it takes 0.6 eV/Å to hold it there, so it's on a steep slope, and the top lies elsewhere. The layer moved by up to 0.3 Å in that relaxation, so a point further in may lie higher.", "in_rev-vdW-DF2": {"bonded": "Ir to 1 Al and 1 Ir; F to 1 Al (×4)", "bonds_to_the_slab_Å": {"Ir1–Al(s)": [2.99], "Ir1–Ir(s)": [3.02], "F3–Al(s)": [1.78], "F4–Al(s)": [1.77], "F5–Al(s)": [1.81], "F7–Al(s)": [1.75]}, "own_bonds_Å": {"Ir1–F2": 1.88, "Ir1–F3": 2.2, "Ir1–F4": 2.02, "Ir1–F5": 2.27, "Ir1–F6": 1.87, "Ir1–F7": 2.04}, "bader_charge_e": -2.33, "bader_charges_e": {"Ir1": 1.64, "F2": -0.49, "F3": -0.78, "F4": -0.72, "F5": -0.79, "F6": -0.47, "F7": -0.73}, "work_function_eV": {"the_layer_alone": 6.72, "with_it": 7.26}, "to_the_nearest_spectators_Å": ["F3–F(l) 2.51", "F3–F(l) 2.55", "F5–F(l) 2.64"], "structure_Å": "Ir1 0.00 0.00 1.50; F2 0.52 -1.44 2.59; F3 -0.66 1.90 0.61; F4 -1.78 -0.95 1.41; F5 1.16 -1.46 0.22; F6 -0.76 1.02 2.88; F7 1.80 0.90 1.83; Al(s) -2.31 -0.70 -0.26; Ir(s) 0.05 -0.01 -1.51; Al(s) -0.60 2.52 -1.05; Al(s) 0.69 -2.59 -1.12; Al(s) 2.73 1.07 0.37; F(l) -0.14 4.24 -0.11; F(l) -2.92 0.92 -0.05; F(l) 3.59 -0.42 0.19"}, "notes": ["So that value says nothing of the layer's effect, and isn't given."], "doubts": ["Some of these results are doubtful; see the notes after them."], "notes_on_the_results": {"doubts": ["IrF6*, with the layer, moves an atom of the slab by about 2.08 Å, so it doesn't simply lie on the face as that was cut.", "In rev-vdW-DF2 1 of 5 starts of IrF6* didn't stay as they were. The lowest of those moved an atom of the surface by 2.2 Å, 0.03 eV below the given state, which may be short-lived.", "On PET-MAD 26 of 112 starts of IrF6* broke up, so it may split where it reaches the slab, as most of those starts put it in a ready hole in the layer. Its state is only the lowest that stayed whole."]}, "run_times": ["a search for a fragment's layers with the learned potential PET-MAD (84 atoms): 1,885 s on 16 vCPUs (AMD EPYC).", "anneals by molecular dynamics, and relaxations with a learned potential, and not DFT (74 atoms): 93 s on one shared H100.", "relaxations with a learned potential, and not DFT, 2 runs (74 to 81 atoms): 2 s each on one shared H100.", "rev-vdW-DF2 relaxation of a slab in our DFT code, 10 runs (74 to 81 atoms): 43 to 515 s each on 16 vCPUs (AMD EPYC, Intel Xeon).", "rev-vdW-DF2 single point on a slab in our DFT code, with a search for lower electronic states, 7 runs (74 to 81 atoms): 20 to 666 s each on 16 vCPUs (AMD EPYC, Intel Xeon).", "a search for a fragment's poses with the learned potential PET-MAD (71 atoms): 830 s on 16 vCPUs (AMD EPYC).", "a search for a fragment's poses among spectators with the learned potential PET-MAD (81 atoms): 1,349 s on 16 vCPUs (Intel Xeon).", "r²SCAN+rVV10 single point on a slab in our DFT code, with a search for lower electronic states, 4 runs (74 to 81 atoms): 118 to 496 s each on 16 vCPUs (AMD EPYC, Intel Xeon).", "optB88-vdW single point on a slab in our DFT code, with a search for lower electronic states, 4 runs (74 to 81 atoms): 34 to 167 s each on 16 vCPUs (AMD EPYC, Intel Xeon).", "RPBE single point on a slab in our DFT code, with a search for lower electronic states, 4 runs (74 to 81 atoms): 24 to 139 s each on 16 vCPUs (AMD EPYC, Intel Xeon).", "rev-vdW-DF2 force constants of an adsorbate by finite differences in our DFT code, 2 runs (81 atoms): 406 to 713 s each on 16 vCPUs (Intel Xeon).", "rev-vdW-DF2 relaxation with a molecule's height held in our DFT code, with the learned potential PET-MAD choosing the steps, 2 runs (81 atoms): 169 to 323 s each on 16 vCPUs (AMD EPYC, Intel Xeon)."]}